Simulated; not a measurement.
{"material": "Co₂Al₉ with Sn on 9 of 18 Al sites", "family": "alloyed compounds of solder joints and wire bonds", "design": {"compound": "Co2Al9", "pad_additive": "none", "pad_percent": 30, "solder_additive": "Sn", "solder_percent": 50}, "formula": "Co4Al9Sn9", "started_from": "a structure of the plain compound from a list of calculated crystals, which a learned potential may have relaxed", "space_group_of_that_start": "P2_1/c", "method": "r²SCAN, at 0 K, with the cell and atoms relaxed and without spin–orbit coupling", "check_against_measurements": {"summary": "For plain compounds the change of volume passed its check against diffraction, where differences between two missed by 1.6 percentage points (root mean square, 106 crystals), or 2.1 for those of Fe and Co (19). So did an additive's effect on it in alloys without Fe or Co, missing by 0.8 in 10 series. The heat was compared with calorimetry on 52 crystals, and on 11 additions, whose effects it missed by 3.7 kJ for each mole of atoms, against a bar of 2.5, and the energy above rivals is unchecked.", "properties": {"change of volume": {"bar": "missed, with an error in an additive's effect of 1.01 percentage points in alloys with Fe or Co, the only ones that missed, against a bar of 1 and 1.7 for predicting no change", "least_change_taken_as_resolved": "2.2 percentage points"}, "heat of reaction": {"bar": "missed, with an error in a change of 11 kJ for each mole of atoms, against a bar of 8 and 27 for predicting no change", "least_change_taken_as_resolved": "11.1 kJ/mol of atoms"}}}, "warnings": "The compound is in the lowest of the ordered structures that were tried, which isn't always the one that is known, and it may form only when hot or under pressure. Most measured compounds of Cu, Ni, Fe and Co give out more heat than is calculated, so a positive heat needn't mean that one doesn't form. The rivals are the elements and a list of binary compounds, calculated in the same way, with no solid solutions or ternary compounds. Phonons aren't tested.", "volume_change_on_forming_from_the_solid_elements_percent": -6.96, "heat_of_formation_kJ_per_mole_of_atoms": -4.05, "energy_above_its_rivals_kJ_per_mole_of_atoms": 20.45, "rivals_lowest_mixture_by_shares_of_the_atoms": {"Sn": 0.409, "Co2Al5": 0.53, "CoAl": 0.061}, "largest_move_of_an_atom_on_relaxing_angstrom": 0.52, "largest_strain_of_the_cells_shape_percent": 11.1, "passes_the_test_of_stability": false, "test_of_stability": "On relaxing, no atom moves by over 0.6 Å and the cell's shape strains by at most 12%. The crystal also lies at most 5 kJ for each mole of atoms above its rivals, or, if the compound without additives already lies above its own rivals, at most 5 kJ more than that.", "volume_cubic_angstrom_per_atom": 18.344, "density_g_per_cm3": 6.365, "structure_before_relaxing": {"cell_angstrom": [[6.5996, 0.0, 0.0], [0.0, 6.6978, 0.0], [-0.8493, 0.0, 9.0595]], "symbols": ["Al", "Al", "Sn", "Sn", "Sn", "Sn", "Al", "Al", "Sn", "Sn", "Al", "Al", "Al", "Al", "Sn", "Sn", "Al", "Sn", "Co", "Co", "Co", "Co"], "fractional_positions": [[0.5, 0.0, 0.5], [0.5, 0.5, 0.0], [0.09443, 0.03189, 0.23173], [0.90557, 0.53189, 0.26827], [0.90557, 0.96811, 0.76827], [0.09443, 0.46811, 0.73173], [0.41231, 0.70724, 0.2731], [0.58769, 0.20724, 0.2269], [0.58769, 0.29276, 0.7269], [0.41231, 0.79276, 0.7731], [0.11076, 0.80706, 0.50372], [0.88924, 0.30706, 0.99628], [0.88924, 0.19294, 0.49628], [0.11076, 0.69294, 0.00372], [0.2842, 0.38647, 0.4563], [0.7158, 0.88647, 0.0437], [0.7158, 0.61353, 0.5437], [0.2842, 0.11353, 0.9563], [0.23549, 0.38025, 0.16592], [0.76451, 0.88025, 0.33408], [0.76451, 0.61975, 0.83408], [0.23549, 0.11975, 0.66592]]}, "structure_after_relaxing": {"cell_angstrom": [[6.3817, -0.0197, 0.0672], [-0.0213, 6.2739, -0.0298], [-0.7366, -0.024, 10.0721]], "symbols": ["Al", "Al", "Sn", "Sn", "Sn", "Sn", "Al", "Al", "Sn", "Sn", "Al", "Al", "Al", "Al", "Sn", "Sn", "Al", "Sn", "Co", "Co", "Co", "Co"], "fractional_positions": [[0.47115, -0.02404, 0.48229], [0.52836, 0.48485, 0.02418], [0.1065, 0.01761, 0.23946], [0.90368, 0.51712, 0.27017], [0.92707, 0.98102, 0.77957], [0.05139, 0.4943, 0.71197], [0.4305, 0.71105, 0.25535], [0.57242, 0.2176, 0.25323], [0.57403, 0.28679, 0.74035], [0.44896, 0.76476, 0.73593], [0.06617, 0.81839, 0.50309], [0.91778, 0.30863, 1.00365], [0.87364, 0.19815, 0.49024], [0.1176, 0.68444, 0.01593], [0.29225, 0.4108, 0.44398], [0.71996, 0.90585, 0.06682], [0.6942, 0.60571, 0.51189], [0.30737, 0.09364, 0.96364], [0.24685, 0.39077, 0.15614], [0.75274, 0.89221, 0.34593], [0.78482, 0.61604, 0.88488], [0.21254, 0.12428, 0.6213]]}, "additives_sites": "One ordered arrangement, the lowest that the learned potential PET-MAD found on relaxing candidates. It also gave the starting volume.", "unused_percentage": "Where the design's additive is \"none\", nothing is added, and the percentage beside it has no effect.", "run_times": ["search of arrangements with the learned potential PET-MAD (22 atoms): 160 s on 16 vCPUs (Intel Xeon).", "r²SCAN relaxation of the cell (22 atoms): 5,221 s on 16 vCPUs (AMD EPYC).", "r²SCAN relaxation of the cell (22 atoms): 1,074 s on 60 vCPUs (AMD EPYC).", "r²SCAN bands in the DFT code (22 atoms): 242 s on 16 vCPUs (AMD EPYC)."]}